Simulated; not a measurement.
{"formula": "VCrB4", "space_group": "P6/mmm", "property": "orbital make-up of the electronic states", "method": {"name": "r²SCAN, with Löwdin's projections of the states", "program": "our DFT code", "known_error": "In our tests on 61 crystals, our DFT code and VASP agreed within 0.05 eV on a centre and 1 point on a share nine times in ten, but another choice of orbitals often changes a share by 10 to 60% of itself, and typically moves a centre by 0.1 eV, or by 0.3 for an early metal's d and 0.7 for a metal's p."}, "notes": ["Our DFT code projects the states on free atoms' orbitals, made orthogonal by Löwdin's method, and our own script averages over energy, so counts and shares are approximate.", "A shell's centre is the mean energy of the middle 80% of its filled states, over all its element's atoms, and its marks are the means around their 10% and 90% points. Its count includes its share of the bonds, so a formally empty shell has one too.", "Energies are from the Fermi level, and states are counted down to −17 eV. A shell may have gaps between its marks, so its centre is a mean and needn't be a level. Weight in a distant band can pull a mark far out, and the centre too.", "Densities of states are of both spins, and are converged to about 5%, except beside narrow peaks and in dips. Those at the Fermi level are averaged over about 0.1 eV, so beside a steep edge they take in its tail.", "The rest of the states lies in shells that aren't named, such as most elements' outer s, or in no orbital, as between the atoms. Most metals' empty p shells aren't projected on, so their neighbours' counts and shares take in part of that weight.", "The remaining notes are on the crystal's structure and ground state.", "r²SCAN can give a metal moments that are too large, or that the real one lacks, and can choose the wrong order."], "values": {"filled_shells": {"V 3d": {"electrons_per_atom": 3.9, "centre_eV": -3.2, "lower_mark_eV": -7.8, "upper_mark_eV": -0.4}, "Cr 3d": {"electrons_per_atom": 5.0, "centre_eV": -2.54, "lower_mark_eV": -7.1, "upper_mark_eV": -0.3}, "B 2p": {"electrons_per_atom": 2.6, "centre_eV": -5.9, "lower_mark_eV": -10.8, "upper_mark_eV": -2.8}}, "states_at_the_fermi_level_per_eV_per_atom": 0.32, "mean_states_per_eV_per_atom_in_ranges_from_the_fermi_level": {"−1.5 to 0 eV": 0.38, "−0.3 to 0 eV": 0.54, "0 to 0.3 eV": 0.24, "0 to 1.5 eV": 0.46}, "shares_at_the_fermi_level_percent": {"Cr 3d": 42, "V 3d": 42, "B 2p": 15, "the rest": 2}, "states_at_the_fermi_level_per_eV_per_atom_of_its_element": {"V 3d": 0.81, "Cr 3d": 0.81, "B 2p": 0.07}}, "structure": {"cell": {"a": 2.981, "c": 6.129}, "sites": [["V", "1a", 0, 0, 0], ["Cr", "1b", 0, 0, 0.5], ["B", "4h", "1/3", "2/3", 0.2496]], "relaxed_in": "r²SCAN", "starting_structure": "a calculated one from the Materials Project"}, "ground_state": {"method": "r²SCAN", "program": "our DFT code", "energy_above_hull_meV_per_atom": 0, "magnetic_order": "antiferromagnetic"}, "notes_on_the_results": {"notes": ["Within 1.5 eV of the Fermi level the density of states, per eV and atom and averaged over about 0.1 eV, is highest (0.99) at the upper end of that range. Within 1.5 eV of the Fermi level it is lowest (0.18) at −1.40 eV."]}, "run_times": {"this_property": ["Our DFT code, r²SCAN single point with density of states (12 atoms, 588 k-points, 3,750-point k-mesh for the density of states, spin-polarised): 14 s on 16 vCPUs (AMD EPYC)."]}}